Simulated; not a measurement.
{"formula": "NiPt2Au", "space_group": "P4/mmm", "property": "magnetic ground state among collinear orders", "method": {"name": "r²SCAN", "program": "dft", "known_error": "On metals of V to Ni other than oxides and halides in our tests, it told rightly whether a magnet has a net moment or is an antiferromagnet in 82 of 96, made strong magnets' net moments 14% too large on average, and gave moments to 13 of 22 that have no magnetic order. Its competing phases and elements may have used any of our builds. Put on one zero, their energies agreed within 0.13 meV per atom in nine of ten, but about one magnetic run in fifty ended in another state."}, "notes": ["The moments are spins alone, and a site's is that within a sphere whose radius is about 0.4 of its atom's shortest bond.", "The values with spin–orbit coupling rest on a further run, with no atom moved and the spins started along c. All the others leave it out.", "Moments that are too large can reverse the polarisation's sign, as they do in iron.", "In our tests r²SCAN made most magnetic metals' net moments too large, a few by over half. A weak moment can be several times too large, and even a large one may not be real."], "caution": "Some of these results are doubtful; see the notes after them.", "structure": {"cell": {"a": 2.786, "c": 7.608}, "sites": [["Ni", "1a", 0, 0, 0], ["Pt", "2h", 0.5, 0.5, 0.2196], ["Au", "1b", 0, 0, 0.5]], "relaxed_in": "r²SCAN", "starting_structure": "a calculated one from the Alexandria database"}, "values": {"magnetic_order": "ferromagnetic", "kind_of_order_is_decided_in_this_method": true, "net_moment_μB_per_formula_unit": 1.67, "magnetisation_T": 0.33, "site_moments_μB": {"Ni": 1.11, "Pt": 0.31}, "spin_polarisation_at_fermi_level_percent": -44, "with_spin_orbit": {"sizes_of_spin_moments_μB": {"Ni": 1.07, "Pt": 0.29}, "net_spin_moment_μB_per_formula_unit": 1.58}, "without_it_on_the_same_k_points": {"sizes_of_spin_moments_μB": {"Ni": 1.11, "Pt": 0.31}, "net_spin_moment_μB_per_formula_unit": 1.66}, "list_of_orders": [{"order": "parallel spins", "energy_meV_per_magnetic_atom": 0}, {"order": "spins opposed in none of the Ni–Ni pairs at 2.79 Å and all at 7.60 Å", "energy_meV_per_magnetic_atom": 11.4}, {"order": "spins opposed in all of the Ni–Ni pairs at 2.79 Å and none at 7.60 Å", "energy_meV_per_magnetic_atom": 66}, {"order": "spins opposed in all of the Ni–Ni pairs at 2.79 Å and all at 7.60 Å", "energy_meV_per_magnetic_atom": 72}]}, "ground_state": {"method": "r²SCAN", "program": "dft", "energy_above_hull_meV_per_atom": 39}, "notes_on_the_results": {"notes": ["By their coarse meshes of k-points, the list's energies can be several meV off.", "The polarisation is averaged over about 0.1 eV, and is negative since it favours the minority spin.", "This is the lowest state found from ten collinear starts. The list's distances and energies, per Ni, are from rougher runs with fewer k-points, on the structure relaxed from parallel spins. With the full k-points, and relaxed only where that promised a gain, the best other state lies 11.4 meV per Ni higher. The list leaves out further states, from +77 up."]}}